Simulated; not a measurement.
{"formula": "FeBr2", "space_group": "P-3m1", "property": "the electronic and static permittivities, Born charges and optical vibrations at Γ", "method": {"name": "the dielectric response, starting from the crystal as relaxed in r²SCAN", "program": "our DFT code", "run_in": "r²SCAN, with HSE06's ε∞", "as_run": ["Our DFT code calculated the vibrations at Γ and the Born charges in r²SCAN, from the forces and the Berry phases with atoms moved, for the relaxed crystal, in its magnetic order and averaged over that order's domains. Perturbation theory here doesn't take that functional with spin, so the electronic permittivity is HSE06's, on the same structure. In our tests HSE06's electronic permittivity was 5% below the measured one in MnO, and 7 to 25% below PBEsol+U's in four oxides."], "by_quantity": ["birefringence: HSE06, on the structure from r²SCAN, of the electrons alone, at long wavelengths; in size", "electronic permittivity: HSE06, on the structure from r²SCAN", "refractive index: HSE06, on the structure from r²SCAN, of the electrons alone, at long wavelengths"], "in_general": "Perturbation theory gives the electronic permittivity and, except in most magnets, the Born charges. Where it can't take the ground state's functional, another stands in. Harmonic vibrations give the ions' part. Against measurements, r²SCAN's electronic permittivity was typically 5% off (HSE06's 2%), at worst 31% high or 66% low, and the top frequency 3%. Across 120 crystals, r²SCAN's static permittivity was typically 4% off below 20, and 21% above. Our DFT code gives the electrons' response and force constants. A repeat uses VASP. Our own scripts take slopes where runs give only forces or Berry phases, impose symmetry and sum rules, find the modes, and apply Gonze and Lee's formulas."}, "notes": ["Our DFT code calculated the vibrations at Γ and the Born charges in r²SCAN, from the forces and the Berry phases with atoms moved, for the relaxed crystal, in its magnetic order and averaged over that order's domains. Perturbation theory here doesn't take that functional with spin, so the electronic permittivity is HSE06's, on the same structure. In our tests HSE06's electronic permittivity was 5% below the measured one in MnO, and 7 to 25% below PBEsol+U's in four oxides."], "structure": {"cell": {"a": 3.763, "c": 6.477}, "sites": [["Fe", "1a", 0, 0, 0], ["Br", "2d", "1/3", "2/3", 0.2281]], "relaxed_in": "r²SCAN", "starting_structure": "a measured one from the Crystallography Open Database"}, "values": {"electronic_permittivity": "3.73 (in HSE06, on the structure from r²SCAN)", "static_permittivity": 10.5, "refractive_index": "1.932 (in HSE06, on the structure from r²SCAN)", "birefringence": "0.251 (in HSE06, on the structure from r²SCAN)", "lowest_optical_vibration_at_Γ_in_cm⁻¹": "88 (in r²SCAN)", "highest_vibration_at_Γ_without_the_longitudinal_shift_in_cm⁻¹": "207 (in r²SCAN)", "highest_vibration_at_Γ_with_the_longitudinal_shift_in_cm⁻¹": 273}, "notes_on_the_results": {"notes": ["Electronic permittivity ε∞, with the ions held: 4.05 in the plane of a and b and 3.10 along c, with a mean of 3.73. Well below the gap and above the vibrations, the mean gives a refractive index of 1.932, and the birefringence is 0.251, with the lower index for a field along c.", "Born charges in e, as means over directions: Fe +2.98 (principal values +1.38, +3.78 and +3.78), Br −1.49 (principal values −1.89, −1.89 and −0.69).", "Static permittivity, with the ions free and the cell held: 13.9 in the plane of a and b and 3.76 along c, with a mean of 10.5. Of the 6.80 that the ions add to the mean, 6.58 comes from the vibration at 147 cm⁻¹ (kinetic energy 74% Fe and 26% Br). The polar vibrations' mean frequency, weighted by what each adds and taken over inverse squares, is 148 cm⁻¹.", "Optical vibrations at Γ, without the longitudinal shift, in cm⁻¹: 88 (×2), 147* (×2), 152, 207*. Those marked * are infrared-active. The lowest one's kinetic energy is 100% Br, and the highest one's 74% Fe and 26% Br. With the field that a long polar wave brings, the highest frequency in any direction is 273 cm⁻¹.", "For comparison, the crystal was relaxed again and calculated wholly in PBEsol, with a U of 3.5 eV on Fe. Its volume there is 0.3% smaller. That gives a mean electronic permittivity of 4.17 and a static one of 6.94, with the lowest vibration at 91 cm⁻¹."]}, "run_times": {"this_calculation": ["Our DFT code, r²SCAN finite-difference Γ-point phonons with their ground state (12 atoms, 90 k-points, spin-polarised): 29 min on 16 vCPUs (Intel Xeon).", "Our DFT code, r²SCAN single point with Berry-phase polarisation, 10 runs (12 atoms, 150 k-points, spin-polarised): 1.9 to 27 min each on 16 vCPUs, summing to 2.4 h.", "Our DFT code, HSE06 single point (12 atoms, 30 k-points, spin-polarised): 8.1 min on 16 vCPUs (AMD EPYC).", "Our DFT code, HSE06 DFPT permittivity and Born charges with their ground state (12 atoms, 30 k-points, spin-polarised): 21 min on 32 vCPUs (AMD EPYC).", "Our DFT code, PBEsol+U single point, 4 runs (12 atoms, spin-polarised): from 5 s (18 k-points, light settings) to 7 s (30 k-points) on 4 vCPUs (AMD EPYC), summing to 24 s.", "Our DFT code, PBEsol+U search for the lowest filling of the orbitals, 2 runs (12 atoms, 9 k-points, spin-polarised, light settings): 4 to 10 s each on 4 vCPUs (AMD EPYC).", "Our DFT code, PBEsol+U relaxation, 2 runs (12 atoms, spin-polarised): 12 s (120 k-points, 2 steps) and 62 s (30 k-points, 16 steps) on 16 vCPUs (AMD EPYC).", "Our DFT code, PBEsol+U single point with band energies, 2 runs (12 atoms, 120 k-points, spin-polarised): 6 s (bands at 20 k-points) and 9 s (bands at 78 k-points) on 16 vCPUs (AMD EPYC).", "Our DFT code, PBEsol+U DFPT Γ-point phonons, permittivity and Born charges with their ground state (12 atoms, 48 k-points, 64-point k-mesh for the field's response in a reduced basis, 240-point k-mesh for the sum of the electric susceptibility, spin-polarised): 10 min on 16 vCPUs (AMD EPYC).", "Together these used 62 vCPU-hours."]}}